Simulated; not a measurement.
{"formula": "Ni2Rh3Cu", "space_group": "C2/c", "property": "relaxed structure and formation energy", "method": {"name": "r²SCAN", "program": "dft", "known_error": "On magnetic metals in our tests, it missed measured formation enthalpies by 0.08 eV per atom and volumes by 2% on average. Its competing phases and elements may have used any of our builds. Put on one zero, their energies agreed within 0.13 meV per atom in nine of ten, but about one magnetic run in fifty ended in another state."}, "notes": ["A learned potential took the relaxation's first steps, and DFT finished it. No distortion of lower symmetry was looked for, except any that an order of spins or orbitals brings, so the crystal may be unstable against one.", "The hull is built from a list of measured and predicted phases of these elements, in the same method. Most of those were relaxed by a learned potential and then loosely by DFT, which in a few left the potential's cell as it was.", "In our tests the cohesive energies of 22 transition metals missed by 0.4 eV per atom on average, and a compound carries its elements' errors in proportion.", "The states at the Fermi level are averaged over about 0.1 eV.", "A label such as Rh1 counts that element's sites, in the structure's order.", "The formation energy is relative to ferromagnetic fcc Ni, fcc Rh and fcc Cu.", "Our list of phases has no other structure of this formula, so none was compared.", "The calculation leaves out spin–orbit coupling, which is strong on Rh, and can change or remove the moments, and with them the order and any gap.", "r²SCAN can give a metal moments that are too large, or that the real one lacks, and can choose the wrong order."], "structure": {"cell": {"a": 12.849, "b": 5.187, "c": 4.526, "beta": 89.56}, "sites": [["Ni", "8f", 0.1684, 0.1232, 0.0816], ["Rh", "4e", 0, 0.3739, 0.25], ["Rh", "8f", 0.1684, 0.3709, 0.5878], ["Cu", "4e", 0, 0.8847, 0.25]], "relaxed_in": "r²SCAN", "before_relaxation": {"source": "a calculated one from the Alexandria database", "space_group": "C2/c", "cell": {"a": 12.986, "b": 5.208, "c": 4.569, "beta": 90.39}, "sites": [["Ni", "8f", 0.1665, 0.1236, 0.0806], ["Rh", "4e", 0, 0.3761, 0.25], ["Rh", "8f", 0.1686, 0.3744, 0.5871], ["Cu", "4e", 0, 0.8851, 0.25]]}}, "values": {"formation_energy_eV_per_atom": 0.06, "energy_above_hull_meV_per_atom": 60, "cohesive_energy_eV_per_atom": 4.86, "band_gap_eV": 0.0, "states_at_fermi_level_per_eV_per_atom": 1.15, "unenhanced_sommerfeld_coefficient_mJ_per_K2_per_mol_of_atoms": 2.71, "density_g_per_cm3": 10.78, "volume_Å3_per_atom": 12.57, "magnetic_order": "ferromagnetic", "kind_of_order_is_decided_in_this_method": true, "net_moment_μB_per_formula_unit": 4.0, "dimensions_of_bonding": 3, "is_polar": false, "nearest_neighbours_Å": {"Rh–Cu": 2.54, "Ni–Rh": 2.56}, "neighbours": {"Ni": "7 Rh at 2.56 to 2.63 Å, 3 Ni (1 at 2.58 and 2 at 2.60 Å) and 2 Cu at 2.60 and 2.64 Å [cuboctahedron]", "Rh1": "4 Cu (1 at 2.54, 2 at 2.63 and 1 at 2.65 Å), 6 Rh (2 at 2.61, 2 at 2.64 and 2 at 2.66 Å) and 2 Ni at 2.63 Å [cuboctahedron]", "Rh2": "6 Ni at 2.56 to 2.63 Å, 5 Rh at 2.57 to 2.66 Å and 1 Cu at 2.64 Å [cuboctahedron]", "Cu": "6 Rh at 2.54 to 2.65 Å, 2 Cu at 2.56 Å and 4 Ni (2 at 2.60 and 2 at 2.64 Å) [cuboctahedron]"}, "lowest_mixture_of_other_formulas": [{"formula": "Ni4Rh", "space_group": "I4/m", "share_of_atoms": 0.417, "formation_energy_eV_per_atom": -0.002, "structure_is_from": "Alexandria"}, {"formula": "Rh", "share_of_atoms": 0.417}, {"formula": "Cu", "share_of_atoms": 0.167}], "energy_above_that_mixture_meV_per_atom": 60}, "run_times": {"relaxation_and_ground_state": ["The learned potential PET-OMat, first guess at the structure, which DFT may not use (12 atoms): 9 s on 4 vCPUs (AMD EPYC).", "r²SCAN single point, 2 runs (12 atoms): 21 s (200 k-points, light settings) and 23 s (60 k-points, spin-polarised) on 4 vCPUs (Intel Xeon).", "r²SCAN single point, 22 runs: from 13 s (12 atoms, 200 k-points, spin-polarised, light settings) to 66 s (12 atoms, 560 k-points, spin-polarised) on 16 vCPUs, summing to 10 min.", "r²SCAN relaxation, 6 runs: from 19 s (12 atoms, 240 k-points, 6 steps) to 1.7 min (24 atoms, 120 k-points, spin-polarised, 6 steps) on 16 vCPUs (Intel Xeon), summing to 6.4 min.", "r²SCAN single point, 2 runs (12 atoms, spin-polarised): 2.1 min (200 k-points, light settings) and 9.4 min (560 k-points) on 16 vCPUs (Intel Xeon).", "r²SCAN single point with band energies, 2 runs (12 atoms, 560 k-points, bands at 198 k-points, spin-polarised): 60 to 67 s each on 16 vCPUs (Intel Xeon).", "Together these used 8.2 vCPU-hours."]}}